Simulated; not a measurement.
{"compound": "Zr(CH2tBu)(C5H5)2(Me)", "formula": "C16H24Zr", "g_per_mol": 307.6, "ligands_with_charges_guessed_from_their_bond_lengths": {"CH2tBu": "CC(C)(C)[CH2-], bound by 1 C", "C5H5": "c1cc[cH-]c1, bound by 5 C", "Me": "[CH3-], bound by 1 C"}, "crystal": "The start is a measured structure (at 98 K, 2005, Organometallics; COD 4060569). As it's used here, it's in Pbca and is made of molecules, with 8 C16H24Zr in a primitive cell.", "method": "Plane-wave PAW DFT in VASP 6.6.1, at 520 eV, without spin–orbit coupling. rev-vdW-DF2 relaxed the crystal, with its cell and in its starting symmetry unless a mode at Γ proved clearly unstable, and the free molecule. r²SCAN-D4, r²SCAN+rVV10 and, in all but the dearest crystals, PBE0-D4 are single points on those structures. The compound is taken to stay this crystal and to evaporate whole: melting, other crystal forms, the loss of a ligand and decomposition weren't calculated, so a value doesn't show that it can be sublimed. Each molecule is in a cube that keeps it over 9 Å from its images, with a dipole correction. The crystal's k-mesh is 2×1×1 for its energies, in a primitive cell of 8.0×16.5×21.7 Å, and repeats over at least 10.5 Å for its relaxation. PBE0's exact exchange is cut off at 7 Å in both phases. No larger or smaller molecule was tried in the vapour. Its vibrations weren't calculated, so it has no vapour pressure, and the crystal's stability is untested.", "known_errors": ["In a check against measurements, rev-vdW-DF2 met our marks for enthalpies and temperatures, but missed our mark for changes between like compounds. They're mostly halides, carbonyls, cyclopentadienyls and β-diketonates, with no amide or alkoxide. Some vibrations, single points and gases' shapes were redone after its first scores.", "On 69 measured crystals the enthalpy's mean error was 13% in rev-vdW-DF2, 13% in r²SCAN-D4, 19% in r²SCAN+rVV10 and 11% in PBE0-D4, with biases of +8%, +3%, +17% and +3%. Part of that is the measurements', as two of one compound differ by 13% on average, in the 39 that have several. In rev-vdW-DF2 the change between 92 like pairs was off by 14 kJ/mol (81% of its mean size), with the right sign in 40 of the 53 changes of 10 kJ/mol or more.", "On 29, the kelvins at which a measured pressure is reached were off by 8%, 12%, 8% and 12%, in that order of methods, and the pressures by a mean 1.0, 1.6, 1.0 and 1.7 powers of ten. For the 16 metal-organics, hypothetical packings included, log10 of the calculated pressure over the measured one averaged +1.2, +1.9, +0.1 and +2.4, and 9 M(acac)3's entropies of sublimation were 12 to 20% too high, which r²SCAN+rVV10's high enthalpies offset.", "Hypothetical packings were off by 24% in 25 enthalpies and 15% in 6 temperatures, in rev-vdW-DF2. The worst temperature, ZrBr4's, was off by -44%.", "A second DFT program, our DFT code, repeated 44 early crystals' static energies on the same structures. It differed by a mean 1.5% in r²SCAN+rVV10, but was always lower in rev-vdW-DF2: by 4 to 7% for compounds with carbon, and by up to 18% for halides.", "In small crystals, 680 eV (six tested) or finer grids (five) moved the static energies by 0.6% at most. Another 3 Å on the least vacuum and the mesh's least repeat (eleven) moved them by up to 0.3%, or 2% in SbI3. A larger cell for the vibrations moved six crystals' entropies by up to 1.6%, and their lowest optical modes by up to 7%, but in 39 whose first cell had forces of over 0.04 eV/Å it moved the entropy by up to 6%, and in 17 of those a low mode by 10 to 58%. ", "For a random 30 early molecules of over 35 atoms, a longer search of the gas's shapes, from another seed, gained at most 0.6 kJ/mol (0.3% of the static energy). "], "spin": {"net_unpaired_electrons": "0", "about": "No other spin of the crystal's own molecule was calculated."}, "sublimation": [{"change": "Zr(CH2tBu)(C5H5)2(Me), crystal → Zr(CH2tBu)(C5H5)2(Me), gas", "static_energy_kJ_per_mol": {"rev-vdW-DF2": 118.4, "r²SCAN-D4": 100.6, "r²SCAN+rVV10": 120.7, "PBE0-D4": 95.6, "range": "25.1 kJ/mol, 23% of their mean size"}, "enthalpy_at_298_K_kJ_per_mol_guessed_as_2RT_less": {"rev-vdW-DF2": 113.5, "r²SCAN-D4": 95.6, "r²SCAN+rVV10": 115.7, "PBE0-D4": 90.7, "range": "25.0 kJ/mol, 24% of their mean size"}}], "parts_of_the_first_static_energy_kJ_per_mol": {"parting_the_rigid_molecules_in_rev-vdW-DF2": 120.0, "their_relaxing_in_the_gas_in_rev-vdW-DF2": -1.6, "the_D4_term_of_r²SCAN-D4": 64.2, "the_D4_term_of_PBE0-D4": 103.7}, "in_rev-vdW-DF2": {"mean_bonds_Å": {"measured": {"Zr–C": 2.492}, "relaxed_crystal": {"Zr–C": 2.498}, "gas": {"Zr–C": 2.498}}, "crystal": {"density_g_per_cm3": 1.429, "short_contacts_between_molecules_Å": {"C···H": 2.64, "H···H": 2.1, "C···C": 3.54}, "space_group": "Pbca", "hall_symbol": "-P 2ac 2ab", "cell_Å_and_degrees": [7.989, 16.462, 21.743, 90.0, 90.0, 90.0], "fractional_sites": "Zr 0.1673 0.6426 0.3728; C 0.7988 0.4338 0.3003; C 0.8094 0.4702 0.4119; C 0.0474 0.3965 0.3627; C 0.9141 0.4623 0.3530; C 0.2091 0.7065 0.2801; C 0.9938 0.5445 0.3361; C 0.9068 0.6789 0.4349; C 0.9065 0.7336 0.3845; C 0.0501 0.6960 0.4715; C 0.0483 0.7851 0.3900; C 0.1375 0.7620 0.4436; C 0.3466 0.5373 0.4283; C 0.3797 0.5275 0.3645; C 0.4085 0.6144 0.4465; C 0.4606 0.5987 0.3431; C 0.4770 0.6528 0.3937; H 0.7010 0.4793 0.2908; H 0.7368 0.3757 0.3116; H 0.8725 0.4244 0.2580; H 0.8899 0.4864 0.4514; H 0.7453 0.4123 0.4223; H 0.7116 0.5170 0.4070; H 0.9870 0.3375 0.3720; H 0.1253 0.3888 0.3212; H 0.1300 0.4108 0.4018; H 0.0918 0.7337 0.2627; H 0.2532 0.6611 0.2462; H 0.3046 0.7550 0.2820; H 0.8913 0.5857 0.3210; H 0.0742 0.5350 0.2946; H 0.8142 0.6318 0.4434; H 0.8172 0.7339 0.3466; H 0.0864 0.6647 0.5135; H 0.0836 0.8330 0.3580; H 0.2529 0.7890 0.4605; H 0.2865 0.4933 0.4585; H 0.3477 0.4749 0.3367; H 0.4042 0.6401 0.4926; H 0.5017 0.6103 0.2962; H 0.5330 0.7131 0.3925"}, "gas": {"Zr(CH2tBu)(C5H5)2(Me)": {"search": "The learned potential OrbMol-v2 relaxed 24 shaken starts, with any groups turned, and no other isomer tried. DFT relaxed the shape that it has in the crystal's start, and the potential's lowest. The first ended lower, by 4.8 kJ/mol. One ring was then turned halfway to its next atom and it was relaxed again, which gained under 0.3 kJ/mol, if anything.", "ligand_atoms_at_bonding_distance": "Zr has 12 C", "dipole_D": 1.46, "structure_Å": "Zr 0.373 -0.392 -0.318; C -2.818 3.170 -0.607; C -1.426 2.820 1.436; C -3.289 1.246 0.899; C -2.166 2.103 0.296; C 0.465 -0.959 -2.536; C -1.191 1.246 -0.536; C 1.782 1.613 0.405; C 2.203 1.306 -0.912; C 2.123 0.516 1.239; C 2.823 0.029 -0.896; C 2.776 -0.461 0.432; C -0.969 -1.460 1.560; C -1.664 -1.781 0.362; C 0.283 -2.124 1.530; C -0.837 -2.633 -0.410; C 0.375 -2.835 0.304; H -2.051 3.828 -1.049; H -3.523 3.801 -0.039; H -3.372 2.696 -1.433; H -0.929 2.097 2.103; H -2.125 3.423 2.039; H -0.658 3.506 1.040; H -4.013 1.882 1.435; H -3.839 0.706 0.110; H -2.900 0.508 1.615; H 0.853 -0.113 -3.130; H -0.550 -1.190 -2.903; H 1.099 -1.835 -2.758; H -0.579 1.935 -1.158; H -1.793 0.654 -1.269; H 1.276 2.519 0.721; H 2.053 1.928 -1.792; H 1.936 0.445 2.308; H 3.240 -0.489 -1.756; H 3.170 -1.416 0.774; H -1.330 -0.821 2.363; H -2.652 -1.426 0.084; H 1.043 -2.086 2.306; H -1.077 -3.050 -1.384; H 1.221 -3.433 -0.029"}}}, "run_times": ["r²SCAN single point on a molecule, to choose its spin, in VASP (41 atoms): 80 s on 16 vCPUs (AMD EPYC).", "rev-vdW-DF2 relaxation of a crystal and its cell in VASP (328 atoms): 7,754 s on 32 vCPUs (AMD EPYC).", "single points on a crystal, up to r²SCAN+rVV10, in VASP (328 atoms): 1,150 s on 32 vCPUs (AMD EPYC).", "single points on a crystal, up to PBE0, in VASP (328 atoms): 5,660 s on 32 vCPUs (AMD EPYC).", "rev-vdW-DF2 single point on a molecule in its crystal's shape, in VASP (41 atoms): 113 s on 16 vCPUs (AMD EPYC).", "a search of a molecule's shapes, with the learned potential OrbMol-v2 (41 atoms): 168 s on 8 vCPUs (Intel Xeon).", "rev-vdW-DF2 relaxation of a molecule in VASP, 3 runs (41 atoms): 695 to 1,250 s each on 16 vCPUs (AMD EPYC, Intel Xeon).", "single points on a molecule, up to r²SCAN+rVV10, in VASP (41 atoms): 316 s on 16 vCPUs (AMD EPYC).", "single points on a molecule, up to PBE0, in VASP (41 atoms): 288 s on 16 vCPUs (AMD EPYC)."]}